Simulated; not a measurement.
{"formula": "Ba2ZrSnO6", "space_group": "Fm-3m", "property": "elastic stiffness", "method": {"name": "r²SCAN, from the stresses under strains of about 1% with the atoms relaxed, at 0 K", "program": "dft", "known_error": "In our tests of r²SCAN on semiconductors and insulators without moments, the bulk modulus was typically 6% from the measured one (167 crystals), and the shear modulus 4%, mostly too high (57)."}, "notes": ["The constants are the independent ones, in Voigt's notation.", "The first three moduli are a polycrystal's, as Hill's means of Reuss's and Voigt's bounds, and they give the sound speeds and the Debye temperature. The hydrostatic bulk modulus is a single crystal's, in the limit of zero pressure. The minimum conductivity is Cahill's estimate of what vibrations alone would carry in the same solid fully disordered, at high temperature, and isn't the crystal's.", "An elastically stable crystal can still have unstable vibrations.", "The values leave out spin–orbit coupling.", "The remaining notes are on the crystal's structure and ground state.", "The gap in r²SCAN is typically 20 to 30% too narrow, by our tests."], "values": {"bulk_modulus_GPa": 162, "shear_modulus_GPa": 99.4, "young_modulus_GPa": 248, "poisson_ratio": 0.25, "elastically_stable": true, "elastic_constants_GPa": {"C11": 301, "C12": 92.8, "C44": 96.3}, "density_g_per_cm3": 6.67, "hydrostatic_bulk_modulus_GPa": 162, "bulk_modulus_bounds_GPa": [162, 162], "shear_modulus_bounds_GPa": [99.3, 99.5], "universal_anisotropy_index": 0.01, "bulk_over_shear_modulus": 1.63, "young_moduli_along_x_y_z_GPa": [258, 258, 258], "linear_compressibilities_along_x_y_z_per_TPa": [2.05, 2.05, 2.05], "longitudinal_sound_speed_km_per_s": 6.65, "transverse_sound_speed_km_per_s": 3.86, "mean_sound_speed_km_per_s": 4.28, "debye_temperature_K": 524, "minimum_lattice_thermal_conductivity_W_per_m_K": 1.3}, "structure": {"cell": {"a": 8.332}, "sites": [["Ba", "8c", 0.25, 0.25, 0.25], ["Zr", "4a", 0, 0, 0], ["Sn", "4b", 0.5, 0.5, 0.5], ["O", "24e", 0.2514, 0, 0]], "relaxed_in": "r²SCAN", "starting_structure": "a calculated one from the Materials Project"}, "ground_state": {"method": "r²SCAN", "program": "dft", "energy_above_hull_meV_per_atom": 0, "magnetic_order": "none"}, "run_times": {"this_property": ["r²SCAN relaxation in a fixed cell for the elastic constants, 2 runs (10 atoms, 5×5×5 k-mesh, 4 steps): 16 to 19 s each on 4 vCPUs (AMD EPYC)."]}}